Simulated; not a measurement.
{"formula": "LiAgCuCl4", "space_group": "Imma", "property": "refractive index and optical absorption", "method": {"name": "r²SCAN by independent particles, moved to HSE06's gap, without excitons, local fields, phonons or spin–orbit coupling", "program": "dft", "known_error": "We have no test on magnets, and in our tests on 54 other crystals with direct gaps over 1.2 eV, it missed the refractive index measured below the gap by 3% on average."}, "notes": ["The onsets share the error of HSE06's gap. In our tests on 44 magnetic insulators of 3d metals, HSE06 missed the measured gap, mostly an edge of absorption, by 0.7 eV on average, and was usually too wide.", "The remaining notes are on the crystal's structure and ground state.", "r²SCAN binds monovalent Cu in halides too weakly against divalent Cu and the metal, by 0.3 to 0.5 eV for each Cu atom in our tests against measurement. So it makes the real CuCl, CuBr and CuI unstable, and halides with less Cu too stable.", "r²SCAN can choose the wrong magnetic order, or give one to a crystal that really has none."], "caution": "Some of these results are doubtful; see the notes after them.", "values": {"refractive_index_at_long_wavelengths": 2.04, "electronic_permittivity": 4.15, "refractive_index_at_589_nm": 2.49, "refractive_index_at_589_nm_by_polarisation": {"along a": 2.64, "along b": 2.3, "along c": 2.53}, "birefringence_at_long_wavelengths": 0.093, "birefringence_at_589_nm": 0.346, "abbe_number": null, "onset_of_direct_absorption_at_1_per_μm_eV": 2.09, "onset_above_band_gap_eV": 0.15, "onset_of_direct_absorption_at_10_per_μm_eV": 2.4, "direct_absorption_at_589_nm_per_μm": 1.3, "efficiency_of_an_ideal_solar_cell_0.5_μm_thick_by_direct_absorption_percent": 20.0}, "structure": {"cell": {"a": 7.699, "b": 7.761, "c": 9.899}, "sites": [["Li", "4c", 0.25, 0.25, 0.25], ["Ag", "4e", 0, 0.25, 0.6385], ["Cu", "4a", 0, 0, 0], ["Cl", "8h", 0, 0.029, 0.2278], ["Cl", "8i", 0.2201, 0.25, -0.0029]], "relaxed_in": "r²SCAN", "starting_structure": "a calculated one from the Alexandria database"}, "ground_state": {"method": "r²SCAN", "program": "dft", "energy_above_hull_meV_per_atom": 37, "magnetic_order": "antiferromagnetic"}, "notes_on_the_results": {"notes": ["Every transition is moved up by 1.56 eV, which makes the least direct gap 1.93 eV, as in HSE06. That is also its band gap.", "The transition across r²SCAN's least direct gap is forbidden or nearly so: its Kane energy 2|p|²/m is under 0.01 eV. No transition at that point up to 3.0 eV higher has a mean Kane energy of 1 eV.", "Some polarisation reaches 1 per μm at 2.05 eV, and at 2.14 eV all of them do, a spread of 0.09 eV. By axis, it is first reached at 2.05 eV along a, 2.09 eV along b and 2.14 eV along c.", "Up to 9 eV, the mean ε₂, smoothed by 0.1 eV, has peaks of 5.2 at 2.6 eV, 1.1 at 4.2 eV, 1.1 at 5.7 eV and 1.5 at 7.1 eV.", "Light of 589 nm lies above the direct gap, so the index there is the real part of a complex one, which we haven't tested and which can change fast with the wavelength. The mean index rises by 0.2468 from 656 to 486 nm, for an Abbe number of 6.1, which doesn't count, since the crystal absorbs at or near those wavelengths.", "Sunlight (AM1.5G) offers 16.2 mA/cm² above the band gap of 1.93 eV, of which a film 500 nm thick on a mirror, with no reflection at its front, absorbs 13.3. With only the radiative loss of a perfect absorber with that gap, a film's efficiency would be 20.0%. That is as uncertain as the absorption near the edge.", "The shift exceeds the gap that it corrects, so the strength of the absorption near the edge is uncertain. Where that absorption is strong, the index is uncertain too, even at long wavelengths. In a magnet one shift for all transitions is crude, and those within an ion's own shell, which colour many such crystals, are missing.", "The remaining notes are on the crystal's structure and ground state.", "Without a U, the gap in r²SCAN of a compound with moments on an open d shell can be several times too narrow."]}, "run_times": {"this_property": ["HSE06 single point with band energies (28 atoms, 3×3×3 k-mesh, bands at 7 k-points, spin-polarised): 54 s on 32 vCPUs (Intel Xeon).", "r²SCAN single point with independent-particle optics (28 atoms, 150 k-points, 75-point k-mesh for the optics, 250 bands, k·p interpolation between the k-points, spin-polarised): 3.4 min on 16 vCPUs (Intel Xeon).", "r²SCAN single point with independent-particle optics (28 atoms, 150 k-points, 1 k-point for the optics, 34 empty bands, spin-polarised): 2.0 min on 16 vCPUs (Intel Xeon).", "Together these used 1.9 vCPU-hours."]}}